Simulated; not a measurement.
{"formula": "SrLa3Fe", "space_group": "Pm-3m", "property": "magnetocrystalline anisotropy and orbital moments", "method": {"name": "r²SCAN with spin–orbit coupling, by second variation with a local stand-in for r²SCAN's exchange–correlation kernel in the spins' response", "program": "dft", "known_error": "We haven't tested its orbital moments against measurements."}, "notes": ["In the calculated order, spins are opposed in all of the Fe–Fe pairs at 5.68 Å and in none at 8.04 Å. The real crystal's pattern can be another.", "Orbital moments are means over a site's atoms, within atomic spheres, in second variation, and positive where parallel to the atom's spin.", "The finest k-mesh has 125 points, with 200 empty bands and a smearing of 0.1 eV.", "The remaining notes are on the crystal's structure and ground state.", "r²SCAN puts the magnetic metals Cr, Fe and Co too low in energy beside many of their compounds, so one that has been made can seem unstable, most of all where that element is among its competing phases.", "r²SCAN can give a metal moments that are too large, or that the real one lacks, and can choose the wrong order."], "structure": {"cell": {"a": 5.684}, "sites": [["Sr", "1a", 0, 0, 0], ["La", "3c", 0, 0.5, 0.5], ["Fe", "1b", 0.5, 0.5, 0.5]], "relaxed_in": "r²SCAN", "starting_structure": "a calculated one from the Alexandria database"}, "values": {"anisotropy_constant_MJ_per_m3": null, "orbital_moments_μB": {"spins along a": {"Fe": 0.035}}}, "ground_state": {"method": "r²SCAN", "program": "dft", "energy_above_hull_meV_per_atom": 181, "magnetic_order": "antiferromagnetic"}, "notes_on_the_results": {"notes": ["Spin–orbit coupling is added to the collinear state by second variation. In r²SCAN the spin moments within atomic spheres are Fe ±1.78 μB.", "The crystal and its order are cubic, so to second order in the coupling no direction is favoured. The fourth-order constant that is left isn't calculated. In a metal it is usually some hundredths of a MJ/m³, but can be much more where an atom has a large orbital moment."]}, "run_times": {"this_property": ["r²SCAN single point with force-theorem magnetic anisotropy (10 atoms, 5×5×5 k-mesh, spin-polarised): 70 s on 4 vCPUs (Intel Xeon)."]}}